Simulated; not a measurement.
{"formula": "Mg5PdSn", "space_group": "P4/mmm", "property": "electric field gradients and quadrupole couplings", "method": {"name": "r²SCAN", "program": "our DFT code", "known_error": "In our tests on 74 crystals, 83 quadrupole couplings of various elements lay typically 10% from the measured ones, and within 25% four times in five, though small ones can be far off."}, "notes": ["The gradients are for atoms at rest. Vzz is the tensor's principal value of largest size. A coupling is the size of eQVzz/h, for the isotope's tabulated quadrupole moment Q (Stone, IAEA, INDC(NDS)-0833, 2021). A site's number counts its element's sites in the structure's order.", "Spin–orbit coupling is left out, which can move the gradients at and beside Sn. In our tests it moved some heavy elements' by next to nothing, and Bi's in Bi₂Se₃ by over half.", "The gradient at Pd is what is left of large parts that cancel. In our repeats of gradients over 0.3 × 10²¹ V/m² that passed our other checks, our DFT code's and VASP's sizes differed by over a quarter at 3 of 36 sites of Pd and 12 of 55 of Pt."], "caution": "Some of these results are doubtful; see the notes after them.", "values": {"sites": {"Mg1": {"Vzz_1e21_V_per_m2": 1.12, "asymmetry": 0.0, "Vzz_axis": "along c", "isotope": "25Mg", "quadrupole_coupling_size_MHz": 5.39, "highest_NQR_line_MHz": 1.62}, "Mg2": {"Vzz_1e21_V_per_m2": -0.22, "asymmetry": 0.71, "Vzz_axis": "at right angles to c", "isotope": "25Mg", "quadrupole_coupling_size_MHz": 1.04, "highest_NQR_line_MHz": 0.288}, "Pd": {"Vzz_1e21_V_per_m2": -4.45, "asymmetry": 0.0, "isotope": "105Pd", "quadrupole_coupling_size_MHz": 71.1, "highest_NQR_line_MHz": 21.3}, "Sn": {"Vzz_1e21_V_per_m2": 12.4, "asymmetry": 0.0}}}, "structure": {"cell": {"a": 4.576, "c": 7.156}, "sites": [["Mg", "1a", 0, 0, 0], ["Mg", "4i", 0, 0.5, 0.2502], ["Pd", "1c", 0.5, 0.5, 0], ["Sn", "1b", 0, 0, 0.5]], "relaxed_in": "r²SCAN", "starting_structure": "a calculated one from the Alexandria database"}, "ground_state": {"method": "r²SCAN", "program": "our DFT code", "energy_above_hull_meV_per_atom": 99, "magnetic_order": "none"}, "notes_on_the_results": {"notes": ["At Mg2, a coarser mesh of k-points changes the gradient by 5%.", "At Pd and Sn, a coarser mesh of k-points may change the gradient by up to a quarter, or by 0.04 × 10²¹ V/m² where it is small."]}, "run_times": {"this_property": ["Our DFT code, r²SCAN single point with electric field gradients (7 atoms, 2,592 k-points): 9 s on 16 vCPUs (AMD EPYC).", "Our DFT code, r²SCAN single point with electric field gradients (7 atoms, 1,176 k-points): 8 s on 4 vCPUs (AMD EPYC).", "Together these used 2.9 vCPU-minutes."]}}